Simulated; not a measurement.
{"formula": "K2BiPaO6", "space_group": "Fm-3m", "property": "relaxed structure and formation energy", "method": {"name": "r²SCAN", "program": "dft", "known_error": "On compounds of Pa to Cm in our tests, with or without rVV10, it missed over 50 measured formation enthalpies by 0.07 to 0.08 eV per atom and 147 volumes by 2.2% on average. Its competing phases and elements may have used any of our builds. Put on one zero, their energies agreed within 0.13 meV per atom in nine of ten, but about one magnetic run in fifty ended in another state."}, "notes": ["A learned potential took the relaxation's first steps, and DFT finished it. No distortion of lower symmetry was looked for, except any that an order of spins or orbitals brings, so the crystal may be unstable against one.", "The values with spin–orbit coupling rest on a further run, with no atom moved. All the others leave it out. With Pa to Cm we haven't tested the coupling's effect on the formation energy against measurement, and it can differ much between functionals and between programs.", "The hull is built from a list of measured and predicted phases of these elements, in the same method. Most of those were relaxed by a learned potential and then loosely by DFT, which in a few left the potential's cell as it was.", "In our tests the cohesive energies of Th to Cm missed by up to 1 eV per atom.", "Without spin–orbit coupling, which lowers free atoms of Tl, Pb, Bi and Po, the cohesive energy is too high.", "The formation energy is relative to bcc K, rhombohedral Bi, tetragonal Pa and O₂ molecules.", "Our list of phases has no other structure of this formula, so none was compared.", "Few compounds of Pa have been made, so a missing competing phase is likelier than usual.", "Protactinium has no stable isotope, so this crystal is radioactive.", "Where empty 5f levels set the gap, that in r²SCAN can be far narrower than a hybrid functional's, and we haven't tested it against measurement.", "With spin–orbit coupling a gap in r²SCAN is usually too narrow, so it needn't be nearer the real one than the gap without."], "values": {"formation_energy_eV_per_atom": -2.355, "energy_above_hull_meV_per_atom": 0, "cohesive_energy_eV_per_atom": 5.1, "band_gap_eV": 2.21, "gap_is_direct": false, "least_direct_gap_eV": 2.24, "density_g_per_cm3": 6.59, "volume_Å3_per_atom": 15.47, "magnetic_order": "none", "formation_energy_with_spin_orbit_eV_per_atom": -2.32, "band_gap_with_spin_orbit_eV": 1.94, "least_direct_gap_with_spin_orbit_eV": 2.28, "dimensions_of_bonding": 3, "is_polar": false, "nearest_neighbours_Å": {"Bi–O": 2.11, "Pa–O": 2.15, "K–O": 3.01}, "neighbours": {"K": "12 O at 3.01 Å [KO₁₂ cuboctahedron]", "Bi": "6 O at 2.11 Å [BiO₆ octahedron]", "Pa": "6 O at 2.15 Å [PaO₆ octahedron]", "O": "1 Bi at 2.11 Å, 1 Pa at 2.15 Å and 4 K at 3.01 Å"}, "shortest_distances_of_other_pairs_Å": {"K–Bi": 3.69, "K–Pa": 3.69}, "lowest_mixture_of_other_formulas": [{"formula": "K3BiPa2O9", "space_group": "P-3m1", "share_of_atoms": 0.75, "formation_energy_eV_per_atom": -2.693, "structure_is_from": "Alexandria"}, {"formula": "KBiO3", "space_group": "R-3", "share_of_atoms": 0.25, "formation_energy_eV_per_atom": -1.29, "structure_is_by_analogy": true}], "energy_above_that_mixture_meV_per_atom": -14}, "structure": {"cell": {"a": 8.521}, "sites": [["K", "8c", 0.25, 0.25, 0.25], ["Bi", "4a", 0, 0, 0], ["Pa", "4b", 0.5, 0.5, 0.5], ["O", "24e", 0.2471, 0, 0]], "relaxed_in": "r²SCAN", "before_relaxation": {"source": "a calculated one from the Alexandria database", "space_group": "Fm-3m", "cell": {"a": 8.631}, "sites": [["K", "8c", 0.25, 0.25, 0.25], ["Bi", "4a", 0, 0, 0], ["Pa", "4b", 0.5, 0.5, 0.5], ["O", "24e", 0.2494, 0, 0]]}}, "notes_on_the_results": {"notes": ["Through its 6 O, Bi shares corners with 6 Pa. Through its 6 O, Pa shares corners with 6 Bi. That count leaves out K.", "The relaxed crystal is itself among the listed phases, one from Alexandria.", "No moments survive from a start with parallel spins.", "The band gap is indirect, from Γ to X. The least direct gap lies at X."]}, "run_times": {"relaxation_and_ground_state": ["The learned potential PET-MAD, first guess at the structure, which DFT may not use (10 atoms): 17 s on 4 vCPUs (AMD EPYC).", "r²SCAN single point, 3 runs (10 atoms): from 5 s (4×4×4 k-mesh) to 12 s (4×4×4 k-mesh, spin-polarised) on 4 vCPUs, summing to 26 s.", "r²SCAN relaxation (10 atoms, 4×4×4 k-mesh, 5 steps): 8 s on 4 vCPUs (AMD EPYC).", "r²SCAN single point with band energies, 2 runs (10 atoms, 4×4×4 k-mesh): 10 s (bands at 26 k-points) and 11 s (bands at 32 k-points) on 4 vCPUs (Intel Xeon).", "r²SCAN+SOC single point with band energies (10 atoms, 4×4×4 k-mesh, bands at 8 k-points): 9 s on 4 vCPUs (AMD EPYC).", "r²SCAN+SOC single point with band energies (10 atoms, 4×4×4 k-mesh, with a search for the band edges over many further k-points): 5 s on 16 vCPUs (Intel Xeon).", "Together these used 6.7 vCPU-minutes."]}}